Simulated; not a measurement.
{"formula": "Hf3NiPdAuAl3", "space_group": "P-6", "property": "Mössbauer parameters", "of": {"nucleus": "197Au"}, "method": {"name": "r²SCAN", "program": "dft", "known_error": "Those of linear gold(I) were 11 to 38% too small, and those of square-planar gold(III) up to 1.9 mm/s off, most of all where the measured one is near zero."}, "notes": ["Spin–orbit coupling is left out, which can move the gradients at and beside Hf and Au. In our tests it moved some heavy elements' by next to nothing, and Bi's in Bi₂Se₃ by over half.", "The line was fitted to shifts from −1.47 to +2.45 mm/s, so one outside that range may be further off."], "structure": {"cell": {"a": 6.953, "c": 3.656}, "sites": [["Hf", "3j", 0.0094, 0.4005, 0], ["Ni", "1a", 0, 0, 0], ["Pd", "1d", "1/3", "2/3", 0.5], ["Au", "1f", "2/3", "1/3", 0.5], ["Al", "3k", 0.2393, 0.2388, 0.5]], "relaxed_in": "r²SCAN", "starting_structure": "a calculated one from the Open Quantum Materials Database"}, "values": {"sites": {"Au": {"isomer_shift_mm_per_s": null, "quadrupole_splitting_mm_per_s": 1.57, "Vzz_1e21_V_per_m2": 14.8, "asymmetry": 0, "Vzz_axis": "along c"}}}, "ground_state": {"method": "r²SCAN", "program": "dft", "energy_above_hull_meV_per_atom": 24, "magnetic_order": "none"}, "notes_on_the_results": {"notes": ["The parameters are for atoms at rest. Velocities are for the γ ray of 77.3 keV. The splitting has the sign of eQVzz, for the ground level's tabulated quadrupole moment Q of +547 mb (Stone, IAEA, INDC(NDS)-0833, 2021).", "At Au the isomer shift comes out as +5.99 mm/s.", "By Löwdin's projections in the DFT code, Au's d orbitals hold 9.43 electrons, and dxy + dx²−y² − (dxz + dyz)/2 − dz² is −0.02, with z along the axis of Vzz. These counts move charge from anions to cations, so they compare only between sites with like neighbours, and to about 0.03 electron. A positive imbalance makes Vzz more positive, but uneven p orbitals, which aren't counted, often outweigh it.", "The isomer shift is against a source in Pt, from the density at the nucleus by a straight line that is fitted to the measured shifts of 12 sites. It misses those by nearly a fifth of their range, so the shift isn't given as a value."]}, "run_times": {"this_property": ["r²SCAN single point with electric field gradients (9 atoms, 3,168 k-points): 3.4 min on 4 vCPUs (Intel Xeon).", "r²SCAN single point with electric field gradients on a coarser k-mesh as a check (9 atoms, 1,377 k-points): 1.9 min on 4 vCPUs (Intel Xeon).", "r²SCAN single point (9 atoms, 686 k-points): 34 s on 4 vCPUs (AMD EPYC).", "Together these used 23 vCPU-minutes."]}}